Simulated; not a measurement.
{"formula": "CsI", "space_group": "Pm-3m", "property": "an insulator's gap by self-consistent GW, with excitons in the screening", "method": {"name": "QSGW with the vertex, starting from the crystal as relaxed in r²SCAN+rVV10", "program": "VASP 6.6.1; our DFT code", "as_run": ["QSGW with the vertex, by VASP on top of our DFT code's G₀W₀, on the structure that r²SCAN+rVV10 relaxed in our DFT code, without spin–orbit coupling or phonons. Starting from HSE06, the levels and orbitals are iterated in both G and the screening, first plainly and then with the attraction between electrons and holes in the screening."], "by_quantity": ["band gap, least direct gap: QSGW with the vertex"], "in_general": "Quasiparticle self-consistent GW, with a vertex that adds the attraction between electrons and holes to its screening, and so removes most of plain QSGW's excess. A like method missed measured gaps by 0.3 eV on average over 101 crystals (Großmann and colleagues, 2025). Spin–orbit coupling and phonons, which both narrow gaps, are left out. Our DFT code calculates the first step and VASP the further cycles. Our own scripts extrapolate the first step in plane waves and k-points, add the cycles' change, corrected for their coarse mesh, and interpolate onto denser bands.", "caveats": ["The vertex's step is from 16 k-points, with 8 filled bands and 78 empty ones. The numerical error is about ±0.18 eV, its largest part from the vertex's bands and cycles."]}, "notes": ["QSGW with the vertex, by VASP on top of our DFT code's G₀W₀, on the structure that r²SCAN+rVV10 relaxed in our DFT code, without spin–orbit coupling or phonons. Starting from HSE06, the levels and orbitals are iterated in both G and the screening, first plainly and then with the attraction between electrons and holes in the screening.", "The attraction between electrons and holes makes the electrons screen more strongly, and that is what narrows the gap.", "Spin–orbit coupling on I can narrow the gap by tenths of an eV or more where its p or d states form a band edge, above all a degenerate one."], "structure": {"cell": {"a": 4.537}, "sites": [["Cs", "1a", 0, 0, 0], ["I", "1b", 0.5, 0.5, 0.5]], "relaxed_in": "r²SCAN+rVV10", "starting_structure": "a measured one from the Crystallography Open Database"}, "values": {"band_gap_by_QSGW_with_the_vertex_in_eV": 6.33, "least_direct_gap_by_QSGW_with_the_vertex_in_eV": 6.46}, "notes_on_the_results": {"notes": ["Band gap by QSGW with the vertex: 6.33 eV, indirect, from M to Γ. The least direct gap is 6.46 eV, at Γ.", "Between the two edge states HSE06 gives a gap of 4.96 eV, one step of GW from it gives 6.41, QSGW gives 7.02 and QSGW with the vertex gives 6.33."], "on_the_method": {"uncertainty_of_the_calculation": {"band gap": "0.18 eV"}}}, "run_times": {"this_calculation": ["Our DFT code, G₀W₀@HSE06 quasiparticle energies with their ground state, 2 runs (2 atoms, 225 bands, 100 eV screening cutoff): 29 s (32 k-points) and 51 s (4×4×4 k-mesh) on 4 vCPUs (Intel Xeon).", "Our DFT code, G₀W₀@r²SCAN quasiparticle energies with their ground state, 4 runs (2 atoms, 4 k-points): from 4 s (225 bands, 100 eV screening cutoff) to 3.6 min (1,709 bands, 400 eV screening cutoff) on 4 vCPUs (Intel Xeon), summing to 4.3 min.", "Our DFT code, r²SCAN+rVV10 single point with band energies (2 atoms, 5×5×5 k-mesh, bands at 6 k-points): 2 s on 4 vCPUs (Intel Xeon)."]}}